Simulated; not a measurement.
{"formula": "CaAg2(CO3)2", "space_group": "R-3", "property": "band gap", "method": {"name": "HSE06, without phonons or spin–orbit coupling, but for the values that name the coupling", "program": "dft", "known_error": "In our tests on 80 compounds of Cu or Ag, HSE06 missed the measured gap by 0.35 eV on average, and was usually too narrow."}, "notes": ["HSE06's band edges were sought on its k-mesh, at points where the ground state's bands lie at or near their edges, and where its own levels pointed to a narrower gap. So a place that symmetry doesn't fix is usually taken from those bands, and is only rough.", "Coordinates of k are in the reciprocal axes of the conventional cell."], "structure": {"cell": {"a": 5.183, "c": 17.741}, "sites": [["Ag", "6c", 0, 0, 0.199], ["Ca", "3a", 0, 0, 0], ["C", "6c", 0, 0, 0.4143], ["O", "18f", 0.0547, 0.271, 0.5855]], "relaxed_in": "r²SCAN", "starting_structure": "a calculated one, made by putting other elements into a structure from the Materials Project or the Crystallography Open Database and relaxing it with the learned potential PET-OMat"}, "values": {"band_gap_eV": 3.29, "gap_type": "indirect", "valence_top_at": "near k = (0.41, 0.07, 0.9)", "conduction_bottom_at": "Γ", "least_direct_gap_eV": 3.79, "least_direct_gap_at": "Γ", "band_gap_with_spin_orbit_eV": 3.27}, "ground_state": {"method": "r²SCAN", "program": "dft", "energy_above_hull_meV_per_atom": 27, "band_gap_eV": 2.0, "magnetic_order": "none"}, "notes_on_the_results": {"notes": ["The gap with spin–orbit coupling is HSE06's, less the 0.02 eV that the coupling takes from the gap in r²SCAN on this structure."]}, "run_times": {"this_property": ["HSE06 single point with band energies (11 atoms, 81 k-points, bands at 4 k-points): 17 s on 16 vCPUs (AMD EPYC).", "r²SCAN+SOC single point with band energies (11 atoms, 81 k-points, with a search for the band edges over many further k-points): 9 s on 16 vCPUs (AMD EPYC).", "Together these used 6.9 vCPU-minutes.", "Of these, the runs added for a study of the band edges with spin–orbit coupling (methods run: r²SCAN+SOC) used 2.4 vCPU-minutes.", "A calculation may also rest on runs that weren't added for it."]}}